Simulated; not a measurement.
{"formula": "CuMgMn3O8", "space_group": "C2/m", "property": "effective masses", "method": {"name": "r²SCAN+U without spin–orbit coupling or phonons, as the bare bands' conductivity masses, averaged over each edge's carriers at 300 K", "program": "The DFT code and BoltzTraP2 26.3.1"}, "notes": ["A carrier's mass is the harmonic mean over directions.", "The distance to the next band is the least at one k-point, among the states within 0.1 eV of the edge.", "A density-of-states mass is that of one band with both spins which would hold as many carriers.", "The moments are held in their order, which a real crystal may have lost at 300 K. Another order, even of nearly the same energy, can halve or double a heavy mass.", "These masses can depend strongly on the U, and with the same U two codes differed by a quarter in one of our tests. Real carriers in such a crystal may hop as small polarons, which are left out.", "Coordinates of k are in the reciprocal axes of the conventional cell.", "The remaining notes are on the crystal's structure and ground state.", "r²SCAN binds monovalent Cu in oxides too weakly against divalent Cu and the metal, by about 0.1 eV for each Cu atom in our test against measurement. So it makes Cu₂O unstable against CuO and Cu, though the real one is stable.", "r²SCAN+U can choose the wrong magnetic order, or give one to a crystal that really has none."], "caution": "Some of these results are doubtful; see the notes after them.", "structure": {"cell": {"a": 10.087, "b": 5.768, "c": 5.611, "beta": 118.91}, "sites": [["Cu", "2a", 0, 0, 0], ["Mg", "2d", 0, 0.5, 0.5], ["Mn", "2c", 0, 0, 0.5], ["Mn", "4f", 0.25, 0.25, 0.5], ["O", "4i", 0.2181, 0, 0.6971], ["O", "4i", 0.2739, 0, 0.309], ["O", "8j", 0.0329, 0.2276, 0.2892]], "relaxed_in": "r²SCAN+U (U = 1.7 eV on Mn)", "starting_structure": "a calculated one from the Materials Project"}, "values": {"electron_mass_mₑ": 3.0, "electron_masses_by_direction_mₑ": {"along c": 1.4, "along b": 4.3, "normal to the bc plane": 23}, "electron_density_of_states_mass_mₑ": 3.5, "effective_density_of_conduction_states_at_300_K_per_cm3": 1.6e+20, "conduction_bottom_at": "zone-boundary point k = (0.5, 0.5, −0.5)", "distance_to_the_next_conduction_band_of_its_spin_eV": 0.32, "distance_to_the_conduction_bottom_of_the_other_spin_eV": 0.85, "hole_mass_mₑ": 2.8, "hole_masses_by_direction_mₑ": {"at 27° from the normal to the ab plane": 1.4, "along b": 3.2, "at 6° from [10−1]": 18}, "hole_density_of_states_mass_mₑ": 2.4, "effective_density_of_valence_states_at_300_K_per_cm3": 9.3e+19, "valence_top_at": "Γ", "distance_to_the_next_valence_band_of_its_spin_eV": 1.05, "distance_to_the_valence_top_of_the_other_spin_eV": 0.39}, "ground_state": {"method": "r²SCAN+U", "program": "dft", "energy_above_hull_meV_per_atom": 56, "magnetic_order": "ferrimagnetic"}, "notes_on_the_results": {"notes": ["HSE06 puts the conduction bottom at zone-boundary point k = (1, 0, 0), so the electrons' masses may differ from these.", "The gap of these bands, 1.09 eV, is well under HSE06's, 3.06, but HSE06 can overstate the gaps of such compounds, so either may be the nearer.", "The remaining notes are on the crystal's structure and ground state.", "The crystal's relaxation began in space group R-3m with 13 atoms in the primitive cell, and didn't keep that symmetry.", "The crystal has moments on Cu, which has no U, and in our tests on such compounds the gap in r²SCAN+U was typically a third of HSE06's."], "on_the_method": {"known_error": "We have no test on magnets or on bands as narrow as its electrons', whose masses depend strongly on the functional and the U, and whose real carriers often hop as small polarons."}}, "run_times": {"this_property": ["r²SCAN+U single point with band energies, 4 runs (13 atoms, 280 k-points, spin-polarised): from 25 s (bands at 112 k-points) to 42 s (bands at 320 k-points) on 16 vCPUs (AMD EPYC), summing to 2.0 min.", "BoltzTraP2, band interpolation and Boltzmann transport (13 atoms, 5 bands, 367 irreducible k-points): 4 s on 4 vCPUs (AMD EPYC).", "Together these used 33 vCPU-minutes."]}}